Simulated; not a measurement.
{"step": "N2O* → N2* + O*", "covered_by": "acac*, 5 in the cell, or 3.1 a nm²", "abbreviations": {"acac": "acetylacetonate, C5H7O2"}, "face": "Ir(111)", "about": "Part of a network of reactions for the thermal atomic layer deposition of Ir on itself. The slab was cut from the crystal at rev-vdW-DF2's lattice (a = 3.859 Å), and is 11.1 Å thick, with its lowest 67% of atoms held. In rev-vdW-DF2's tests of this slab with Cl, CO and an adatom, a finer k-mesh than the energies' moved an energy of adsorption by up to 0.02 eV (1.0%), a wider cell (where the site was the same) by 0.05 eV (2.3%), and more held layers by 0.06 eV (2.9%), where the percentages are of those energies' mean size.", "method": "Plane-wave PAW DFT in our DFT code. rev-vdW-DF2 made the structures and vibrations, from starts that learned potentials proposed, and r²SCAN+rVV10, optB88-vdW and RPBE are single points on those structures. optB88-vdW is close kin to rev-vdW-DF2, so their agreement shows little. RPBE has no dispersion, so it binds large fragments too weakly, to the slab and to each other. A star marks what is adsorbed. Energies are electronic, with no zero-point energy unless they say so. PET-MAD ran with D3 dispersion. The slab is Ir150, with its lowest 100 atoms held, in a cell of 1.61 nm² by 30 Å, with a dipole correction. Its k-mesh is 2×2 shifted for structures and 3×3 shifted for energies, which are extrapolated from a Gaussian smearing of 0.2 eV. Each energy had a search for lower electronic states. rev-vdW-DF2's also tested for a magnet, and the other methods have spin only where it found one. In a bond or a structure the slab's atoms are marked (s) and the layer's (l), and z is from the slab's highest atom under the layer alone. Atoms count as bonded within 1.22 times the sum of their covalent radii plus 0.1 Å, and hollows of different stacking aren't told apart. Wavenumbers are with the slab held still, so by the reduced mass the stretch of a bond to one of its atoms is too low, by up to about half where that atom is much the lighter. The layer is held still too, so the stretch of a heavy atom's bond to one of its light atoms can be several times too low. The layer's copies are spectators, and whatever the equation names is added to them. Every structure has that same count, which stay whole on the slab but are arranged anew, and its energy is taken against the layer alone, as its own search arranged it, which needn't be the lowest way. What is added can squeeze the spectators into the rest of a small cell, which can cost more than on a wide face at this coverage. Only a metal atom that is added, bare or in a complex, may bond to spectators, and not if one of its ligands is their like. Any other bond to one counts as another species, and so as another step. Whether such a layer would form, or last at a process's temperature, isn't tested here. Each reactant and product is at its lowest found, in a cell of its own with the whole layer. But N2O* was sought by landing the free molecule, so a lower form may lie behind a barrier. A path may pass through such a form, and the values still count from the given one.", "the_layer_alone_in_rev-vdW-DF2": {"copies_by_their_bonds": {"C to 1 Ir; O to 1 Ir (×2)": 3, "C to 1 Ir (×2); O to 1 Ir (×2)": 2}}, "search": "The learned potential PET-MAD began 18 scans and 40 guesses with the bonds half made, tried tops in 64 further arrangements of the spectators, and refined the lowest. DFT tried 3 of its lowest paths, and a lower one may exist. Moves between sites, of the spectators too, are taken to be faster than the step.", "known_errors": ["Against 15 barriers of small molecules on Ru, Rh, Ir and NiAl, derived from measurements (three are those of functionals that match molecular beams, one of them RPBE), the mean absolute error was 0.41 eV (46% of the mean size) in rev-vdW-DF2, 0.50 (55%) in r²SCAN+rVV10, 0.35 (39%) in optB88-vdW and 0.16 (18%) in RPBE. On average rev-vdW-DF2 put the 7 from the gas 0.56 eV (77%) too low, the 5 splittings on the surface 0.29 eV (31%) too low and the 3 recombinations 0.28 eV (22%) too high. In rev-vdW-DF2, 29 differences between them of over 0.2 eV (0.87 on average) were 58% off, and 86% had the right sign. So rev-vdW-DF2 missed our pass mark (0.2 eV and 25%, with differences under 50% off and 85% right in sign). RPBE met it. Trends between faces are barely tested. No measured case had a halogen, a precursor or a large ligand, or was on Mo or a silicide.", "That check is of clean faces. Among spectators only two values were checked, water's binding among O on Ru and CO's barrier to burning among O on Rh (with 0.44 of a layer, against the measured 0.5), and the mean absolute error was 0.18 eV (20% of the mean size) in rev-vdW-DF2, 0.33 (37%) in r²SCAN+rVV10, 0.18 (21%) in optB88-vdW and 0.27 (30%) in RPBE. These are too few for a pass.", "A lower arrangement may exist. A fragment that is no step's reactant has seldom had such a start.", "Of 161 random states and tops on covered faces, a search twice as long from another seed found one lower by over 0.1 eV for 29 (18%), by 1.12 eV at most, and only a higher one for 25. It found one for 1 of the 2 that had none.", "In 14 random cases with no spin in the narrower cells, VASP's r²SCAN+rVV10 gave the saddles' heights over their two ends within 0.008 eV of this program's on average (1.0% of their mean size), and 0.04 eV at worst."], "outcome": "The top is a saddle that was converged on DFT's forces, with a negative curvature along its mode. DFT relaxations from its two sides gave the structures before and after it. Those could stop at 0.05 eV/Å, so either may be a shelf and no true minimum.", "top_above_the_reactants_eV": {"covered": {"rev-vdW-DF2": 0.03, "r²SCAN+rVV10": 0.04, "optB88-vdW": 0.02, "RPBE": 0.05, "range": "0.03 eV, of values near zero (0.02 eV without RPBE)"}, "clean": {"rev-vdW-DF2": 0.03, "r²SCAN+rVV10": 0.05, "optB88-vdW": 0.02, "RPBE": 0.04}}, "top_above_the_free_molecule_eV": {"covered": {"r²SCAN+rVV10": -1.05, "optB88-vdW": -0.8, "RPBE": 0.71, "signs": "differ, but only by RPBE's"}, "clean": {"rev-vdW-DF2": -0.53, "r²SCAN+rVV10": -0.7, "optB88-vdW": -0.57, "RPBE": 0.29}}, "top_above_the_products_eV": {"covered": {"rev-vdW-DF2": 1.51, "r²SCAN+rVV10": 1.79, "optB88-vdW": 1.66, "RPBE": 1.63, "range": "0.28 eV, 17% of their mean size (0.28 eV without RPBE)"}, "clean": {"rev-vdW-DF2": 2.36, "r²SCAN+rVV10": 2.55, "optB88-vdW": 2.38, "RPBE": 2.38}}, "reaction_energy_eV": {"covered": {"rev-vdW-DF2": -1.48, "r²SCAN+rVV10": -1.75, "optB88-vdW": -1.64, "RPBE": -1.58, "range": "0.27 eV, 17% of their mean size (0.27 eV without RPBE)", "signs": "agree"}, "clean": {"rev-vdW-DF2": -2.32, "r²SCAN+rVV10": -2.5, "optB88-vdW": -2.36, "RPBE": -2.34}}, "rise_of_the_top_from_the_clean_face_eV": {"r²SCAN+rVV10": -0.36, "optB88-vdW": -0.23, "RPBE": 0.42, "signs": "differ, but only by RPBE's"}, "entrance": {"about": "A rough estimate of what it costs to get through the layer. PET-MAD pressed the molecule through the layer onto the slab and lifted it off in several ways, and DFT relaxed only the highest point of the lowest one or two, with the height of its centre held and springs that keep its bonds from stretching far, which can raise it. A point whose layer then moved by over 0.8 Å is passed over, so the easiest way in may be lower. It lay 2.7 Å from the slab. That is no saddle, it includes any rearranging of the layer, and the factor has no entropy.", "above_the_free_molecule_eV": {"r²SCAN+rVV10": 0.17, "optB88-vdW": 0.27, "RPBE": 1.0, "signs": "agree"}, "°C": [200, 300, 400], "log10_Boltzmann_factor": {"rev-vdW-DF2": [-2.7, -2.2, -1.9], "r²SCAN+rVV10": [-1.8, -1.5, -1.3], "optB88-vdW": [-2.9, -2.4, -2.0], "RPBE": [-10.7, -8.8, -7.5], "range": [8.9, 7.3, 6.2], "range_without_RPBE": [1.1, 0.9, 0.7]}}, "rates": {"about": "By transition-state theory, at kT/h over the highest in free energy of the top and the two sides, with no tunnelling, diffusion or count of equivalent paths. Where two fragments meet, a constant is per site, and is to be multiplied by both coverages. The adsorbate's atoms vibrate harmonically on a rigid slab, with imaginary modes and those under 50 cm⁻¹ raised to that, which understates the entropy of what is loosely bound. They leave out the layer's own vibrations and the entropy of its arrangements.", "°C": [200, 300, 400], "forward": {"rev-vdW-DF2_zero_point_change_to_the_top_eV": -0.03, "rev-vdW-DF2_prefactor_over_the_top_at_300_°C_per_s": "8.4e+12", "log10_rate_constant_per_s": {"rev-vdW-DF2": [12.8, 12.9, 12.9], "r²SCAN+rVV10": [12.8, 12.8, 12.9], "optB88-vdW": [13.0, 13.0, 13.1], "RPBE": [12.7, 12.8, 12.8], "range": [0.3, 0.2, 0.3], "range_without_RPBE": [0.2, 0.2, 0.2]}}, "backward": {"rev-vdW-DF2_zero_point_change_to_the_top_eV": -0.06, "rev-vdW-DF2_prefactor_over_the_top_at_300_°C_per_s": "1.2e+13", "log10_rate_constant_per_s": {"rev-vdW-DF2": [-2.5, 0.3, 2.2], "r²SCAN+rVV10": [-5.5, -2.2, 0.1], "optB88-vdW": [-4.1, -1.0, 1.1], "RPBE": [-3.7, -0.7, 1.3], "range": [3.0, 2.5, 2.1], "range_without_RPBE": [3.0, 2.5, 2.1]}}, "from_the_gas": {"about": "Of an ideal gas that is trapped at every collision, and then either leaves or takes this step, on 15 sites a nm². It assumes a free way to where the path begins, which may be a ready hole in the layer, so the real chance may be orders of magnitude lower, as by the entrance's factor.", "collisions_per_site_and_s_at_10_Pa": [12000.0, 11000.0, 10000.0], "log10_chance_per_collision_if_the_way_in_is_free": {"rev-vdW-DF2": [0.0, 0.0, 0.0], "r²SCAN+rVV10": [0.0, 0.0, 0.0], "optB88-vdW": [0.0, 0.0, 0.0], "RPBE": [-11.2, -9.9, -8.9], "range": [11.2, 9.9, 8.9], "range_without_RPBE": [0.0, 0.0, 0.0]}}}, "in_rev-vdW-DF2": {"apart": {"N2O*": "N to 1 Ir; O to 1 Ir", "N2*": "N to 1 Ir", "O*": "O to 3 Ir"}, "along_the_path": {"before": {"eV_against_the_top_on_the_structures_mesh": -0.03, "parting_N2–O3_Å": 1.39, "bonded": "N to 1 Ir; O to 1 Ir"}, "top": {"eV_against_the_top_on_the_structures_mesh": 0.0, "parting_N2–O3_Å": 1.54, "bonded": "N to 1 Ir; O to 1 Ir"}, "after": {"eV_against_the_top_on_the_structures_mesh": -0.97, "parting_N2–O3_Å": 2.97, "bonded": "N to 1 Ir; O to 1 Ir"}}, "at_the_top": {"bonds_to_the_slab_Å": {"N1–Ir(s)": [1.99], "O3–Ir(s)": [1.99]}, "own_bonds_Å": {"N1–N2": 1.19, "N2–O3": 1.54}, "bader_charge_e": -0.92, "bader_charges_e": {"N1": -0.31, "N2": 0.02, "O3": -0.63}, "work_function_eV": {"the_layer_alone": 3.24, "with_it": 3.6}, "wavenumbers_cm-1": "358i 155 176 198 385 410 460 663 1621", "to_the_nearest_spectators_Å": ["O3–H(l) 2.17", "N1–H(l) 2.37", "N2–H(l) 2.48"], "structure_Å": "N1 0.00 0.00 1.91; N2 -0.51 0.82 2.60; O3 -1.26 1.98 1.91; Ir(s) 0.08 -0.22 -0.07; Ir(s) -1.25 2.13 -0.07; H(l) -0.22 3.81 2.44; H(l) -0.76 -1.89 3.12; H(l) 1.17 2.48 3.37"}}, "notes": ["Some of the clean face's values are from a cell of another width.", "In RPBE the reactant lies above the free molecule at this structure, so barriers and rates from that state mean little there."], "doubts": ["Some of these results are doubtful; see the notes after them."], "notes_on_the_results": {"doubts": ["In rev-vdW-DF2 2 of 7 starts of N2O* didn't stay as they were. The lowest of those became N2* + O*, 2.01 eV below the given state, which may be short-lived."]}, "run_times": ["a search for a fragment's layers with the learned potential PET-MAD (276 atoms): 7,503 s on 16 vCPUs (AMD EPYC).", "anneals by molecular dynamics, and relaxations with a learned potential, and not DFT (220 atoms): 168 s on one shared H100.", "relaxations with a learned potential, and not DFT (220 atoms): 5 s on one shared H100.", "rev-vdW-DF2 relaxation of a slab in our DFT code, 5 runs (220 atoms): 433 to 1,259 s each on 16 vCPUs (AMD EPYC, Intel Xeon).", "a run of our DFT code that needed more memory (220 atoms): 724 s on 32 vCPUs (AMD EPYC).", "rev-vdW-DF2 single point on a slab in our DFT code, with a search for lower electronic states (220 atoms): 925 s on 60 vCPUs (Intel Xeon).", "a search for a fragment's poses with the learned potential PET-MAD (153 atoms): 1,184 s on 16 vCPUs (AMD EPYC).", "a search for a step's saddles with the learned potential PET-MAD, 2 runs (153 to 223 atoms): 1,246 to 6,906 s each on 16 vCPUs (AMD EPYC, Intel Xeon).", "a search for a fragment's poses among spectators with the learned potential PET-MAD (223 atoms): 4,529 s on 16 vCPUs (Intel Xeon).", "rev-vdW-DF2 search for a saddle and its ends in our DFT code, with the learned potential PET-MAD choosing the steps (223 atoms): 4,872 s on 16 vCPUs (Intel Xeon).", "rev-vdW-DF2 single point on a slab in our DFT code, with a search for lower electronic states, 2 runs (220 to 223 atoms): 960 to 3,268 s each on 32 vCPUs (AMD EPYC, Intel Xeon).", "r²SCAN+rVV10 single point on a slab in our DFT code, with a search for lower electronic states, 2 runs (220 to 223 atoms): 429 to 532 s each on 32 vCPUs (AMD EPYC).", "optB88-vdW single point on a slab in our DFT code, with a search for lower electronic states, 2 runs (220 to 223 atoms): 193 to 277 s each on 32 vCPUs (AMD EPYC, Intel Xeon).", "RPBE single point on a slab in our DFT code, with a search for lower electronic states, 2 runs (220 to 223 atoms): 128 to 172 s each on 32 vCPUs (AMD EPYC, Intel Xeon).", "rev-vdW-DF2 single point on a slab in our DFT code, with a search for lower electronic states (220 atoms): 176 s on 16 vCPUs (AMD EPYC).", "rev-vdW-DF2 force constants of an adsorbate by finite differences in our DFT code (223 atoms): 1,768 s on 16 vCPUs (Intel Xeon)."]}